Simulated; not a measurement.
{"step": "AlFI3* → AlFI2* + I*", "face": "Al₃Ti(110)", "about": "Part of a network of reactions for the thermal atomic layer deposition of Al3Ti on itself. The slab was cut from the crystal at rev-vdW-DF2's lattice (a = 3.833, c = 8.610 Å), and is 8.1 Å thick, with its lowest 57% of atoms held and Al outermost. In rev-vdW-DF2 it had the lowest surface energy of 23 endings of 9 low-index faces that aren't polar, each in its smallest cell, at chemical potentials midway between those of the film's equilibria with its two neighbouring solids. In rev-vdW-DF2's tests of this slab with Cl, CO and an adatom, a finer k-mesh than the energies' moved an energy of adsorption by up to 0.03 eV (1.9%), a wider cell (where the site was the same) by 0.007 eV (0.5%), and more held layers by 0.07 eV (4.5%), where the percentages are of those energies' mean size.", "method": "Plane-wave PAW DFT in our DFT code. rev-vdW-DF2 made the structures and vibrations, from starts that learned potentials proposed, and r²SCAN+rVV10, optB88-vdW and RPBE are single points on those structures. optB88-vdW is close kin to rev-vdW-DF2, so their agreement shows little, and RPBE has no dispersion, so it binds large fragments too weakly. A star marks what is adsorbed. Each fragment is alone in its cell on a clean face, where a film that grows is crowded and rough. Energies are electronic, with no zero-point energy unless they say so. The slab is Al66Ti18, with its lowest 48 atoms held, in a cell of 1.40 nm² by 27.5 Å, with a dipole correction. Its k-mesh is 2×2 shifted for structures and 3×3 shifted for energies, which are extrapolated from a Gaussian smearing of 0.2 eV. Each energy had a search for lower electronic states. rev-vdW-DF2's also tested for a magnet, and the other methods have spin only where it found one. Wavenumbers are with the slab held still, so by the reduced mass the stretch of a bond to one of its atoms is too low, by up to about half where that atom is much the lighter. Reactants and products are each at their lowest found, and apart, from runs that aren't among those timed here. Atoms count as bonded within 1.22 times the sum of their covalent radii plus 0.1 Å, and hollows of different stacking aren't told apart.", "search": "The learned potential PET-MAD began 18 scans and 40 guesses with the bonds half made, and refined the lowest, which it also tried at 24 other places. Another learned potential climbed from 32 copies of the lowest tops. DFT tried 3 of the lowest paths, and a lower one may exist. Moves between sites and conformers are taken to be faster than the step. One calculator jumped between all these structures, which is the likely cause of any warning on its trajectory's energy.", "known_errors": ["Against 15 barriers of small molecules on Ru, Rh, Ir and NiAl, derived from measurements (three are those of functionals that match molecular beams, one of them RPBE), the mean absolute error was 0.41 eV (46% of the mean size) in rev-vdW-DF2, 0.50 (55%) in r²SCAN+rVV10, 0.35 (39%) in optB88-vdW and 0.16 (18%) in RPBE. On average rev-vdW-DF2 put the 7 from the gas 0.56 eV (77%) too low, the 5 splittings on the surface 0.29 eV (31%) too low and the 3 recombinations 0.28 eV (22%) too high. In rev-vdW-DF2, 29 differences between them of over 0.2 eV (0.87 on average) were 58% off, and 86% had the right sign. So rev-vdW-DF2 missed our pass mark (0.2 eV and 25%, with differences under 50% off and 85% right in sign). RPBE met it. Trends between faces are barely tested. No measured case had a halogen, a precursor or a large ligand, or was on Mo or a silicide.", "In all 26 whole reactions that were checked against tabulated enthalpies (of metal halides, carbonyls and RuO₄), all four methods put the way from the gaseous precursor to the film too far uphill, by a mean 1.6 to 1.9 eV a molecule (47% to 57% of the mean size). Their spread doesn't show this error, and how it's shared among the steps is unknown.", "A random 162 steps were searched again on PET-MAD alone, about three times as hard and from another seed. In rev-vdW-DF2 its top was over 0.1 eV lower (about 14% of a typical barrier) in 24, and that much higher in 11. Only 10 of the lower ones were converged saddles that lead to the products, and those were at most 0.5 eV lower.", "As a test of the program alone, VASP made r²SCAN+rVV10 single points on the same structures for 1099 steps of smaller fragments without spin. Its barriers differed from our DFT code's by a mean 0.004 eV (0.6% of their mean size), and by at most 0.03."], "outcome": "The top is a saddle that was converged on DFT's forces, with a negative curvature along its mode. DFT relaxations from its two sides gave the structures before and after it. Those could stop at 0.05 eV/Å, so either may be a shelf and no true minimum.", "top_above_the_reactants_eV": {"rev-vdW-DF2": 0.54, "r²SCAN+rVV10": 0.59, "optB88-vdW": 0.58, "RPBE": 0.59, "range": "0.05 eV, 9% of their mean size (0.05 eV without RPBE)"}, "reaction_energy_eV": {"rev-vdW-DF2": -0.88, "r²SCAN+rVV10": -0.93, "optB88-vdW": -0.74, "RPBE": -0.69, "range": "0.24 eV, 30% of their mean size (0.19 eV without RPBE)", "signs": "agree"}, "rates": {"about": "By transition-state theory, at kT/h over the highest in free energy of the top and the two sides, with no tunnelling, diffusion or count of equivalent paths. Where two fragments meet, a constant is per site, and is to be multiplied by both coverages. The adsorbate's atoms vibrate harmonically on a rigid slab, with imaginary modes and those under 50 cm⁻¹ raised to that, which understates the entropy of what is loosely bound.", "°C": [200, 300, 400], "forward": {"rev-vdW-DF2_zero_point_change_to_the_top_eV": -0.02, "rev-vdW-DF2_prefactor_over_the_top_at_300_°C_per_s": "3.0e+12", "log10_rate_constant_per_s": {"rev-vdW-DF2": [6.9, 7.9, 8.6], "r²SCAN+rVV10": [6.3, 7.4, 8.2], "optB88-vdW": [6.4, 7.5, 8.3], "RPBE": [6.3, 7.4, 8.2], "range": [0.6, 0.5, 0.4], "range_without_RPBE": [0.6, 0.5, 0.4]}}, "backward": {"rev-vdW-DF2_zero_point_change_to_the_top_eV": -0.01, "rev-vdW-DF2_prefactor_over_the_top_at_300_°C_per_s": "3.5e+12", "log10_rate_constant_per_s": {"rev-vdW-DF2": [-2.5, 0.1, 2.0], "r²SCAN+rVV10": [-3.6, -0.8, 1.2], "optB88-vdW": [-1.5, 0.9, 2.7], "RPBE": [-1.1, 1.3, 3.0], "range": [2.5, 2.1, 1.8], "range_without_RPBE": [2.1, 1.7, 1.5]}}}, "in_rev-vdW-DF2": {"apart": {"AlFI3*": "F to 1 Al; I to 1 Al (×2)", "AlFI2*": "Al to 4 Al and 1 Ti; F to 1 Al; I to 1 Al (×2)", "I*": "I to 2 Al"}, "along_the_path": {"before": {"eV_against_the_top_on_the_structures_mesh": -0.53, "parting_Al1–I5_Å": 2.58, "bonded": "F to 1 Al; I to 1 Al (×2)"}, "top": {"eV_against_the_top_on_the_structures_mesh": 0.0, "parting_Al1–I5_Å": 2.73, "bonded": "Al to 1 Al; F to 1 Al; I to 1 Al (×2)"}, "after": {"eV_against_the_top_on_the_structures_mesh": -0.6, "parting_Al1–I5_Å": 4.95, "bonded": "Al to 2 Al; F to 1 Al; I to 1 Al; I to 2 Al"}}, "at_the_top": {"bonds_to_the_slab_Å": {"Al1–Al(s)": [3.14], "F2–Al(s)": [1.91], "I4–Al(s)": [2.94], "I5–Al(s)": [2.97]}, "own_bonds_Å": {"Al1–F2": 1.8, "Al1–I3": 2.52, "Al1–I4": 2.65, "Al1–I5": 2.73}, "bader_charge_e": -0.97, "bader_charges_e": {"Al1": 2.05, "F2": -0.99, "I3": -0.68, "I4": -0.69, "I5": -0.66}, "work_function_eV": {"clean": 4.3, "with_it": 4.87}, "largest_move_of_a_slab_atom_Å": 0.14, "wavenumbers_cm-1": "58i 15 16 29 35 48 69 75 92 108 143 246 304 339 500", "structure_Å": "Al1 0.00 0.00 2.75; F2 -1.55 -0.52 2.00; I3 -0.59 -0.62 5.13; I4 0.39 2.62 2.86; I5 2.55 -0.98 2.79; Al(s) 0.96 -0.94 -0.08; Al(s) -1.76 -0.92 0.14; Al(s) 0.96 3.32 0.07; Al(s) 3.68 -0.94 0.04"}}, "run_times": ["a search for a fragment's poses with the learned potential PET-MAD (89 atoms): 578 s on 16 vCPUs (AMD EPYC).", "a search for a step's saddles with the learned potential PET-MAD (89 atoms): 1,161 s on 16 vCPUs (AMD EPYC).", "rev-vdW-DF2 search for a saddle and its ends in our DFT code, with the learned potential PET-MAD choosing the steps, 2 runs (89 atoms): 327 to 534 s each on 16 vCPUs (AMD EPYC).", "rev-vdW-DF2 relaxation of a slab in our DFT code (84 atoms): 22 s on 16 vCPUs (AMD EPYC).", "rev-vdW-DF2 single point on a slab in our DFT code, with a search for lower electronic states, 3 runs (84 to 89 atoms): 15 to 581 s each on 16 vCPUs (AMD EPYC, Intel Xeon).", "r²SCAN+rVV10 single point on a slab in our DFT code, with a search for lower electronic states, 2 runs (84 to 89 atoms): 85 to 124 s each on 16 vCPUs (AMD EPYC).", "optB88-vdW single point on a slab in our DFT code, with a search for lower electronic states, 2 runs (84 to 89 atoms): 29 to 99 s each on 16 vCPUs (AMD EPYC).", "RPBE single point on a slab in our DFT code, with a search for lower electronic states, 2 runs (84 to 89 atoms): 21 to 74 s each on 16 vCPUs (AMD EPYC, Intel Xeon).", "searches for saddles and their ends with a learned potential, and not DFT (89 atoms): 18 s on one shared H100.", "rev-vdW-DF2 force constants of an adsorbate by finite differences in our DFT code (89 atoms): 334 s on 16 vCPUs (AMD EPYC)."]}